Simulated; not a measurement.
{"formula": "K3VO3S", "space_group": "P2_1/m", "property": "point defect", "of": {"defect": "Mn on V's site"}, "method": {"name": "DD-RSH-CAM supercell at one k-point, with the atoms held where r²SCAN left them after a search in PBEsol, and corrected for its size", "program": "VASP 6.6.1, with our DFT code for the band gap and the permittivities, and pydefect 0.10.1 for the correction", "known_error": "Only four levels of V to Ni in semiconductors were checked, which were 0.5 eV from measured ones on average and up to 1.2."}, "notes": ["Charges from +2 to −2 were calculated, in a supercell of 64 atoms whose images lie 11.3 Å apart. There, at one mean-value k-point, away from Γ, VASP relaxed 28 defect structures with PBEsol, and then, with r²SCAN, the best at each charge that the defect held. A relaxation stops, often at its first step in the second functional, once it is predicted to gain under 4 meV more in the first or 8 meV in the second, and that gain is counted. One that runs out of steps may have up to 50 meV left. The size correction (after Kumagai and Oba) uses a static permittivity of 5.9 to 7.6 by axis.", "Only the nearest neighbours are listed, so longer bonds may be left out.", "The remaining notes are on the crystal's structure and ground state.", "In a chromate or an alkali metal's vanadate, the gap in r²SCAN can be too wide, as four were by 15 to 23% in our tests."], "caution": "Some of these results are doubtful; see the notes after them.", "structure": {"cell": {"a": 6.595, "b": 5.872, "c": 8.77, "beta": 103.12}, "sites": [["K", "2e", 0.1865, 0.25, 0.0313], ["K", "2e", 0.2551, 0.25, 0.4996], ["K", "2e", 0.7194, 0.25, 0.223], ["V", "2e", 0.8019, 0.25, 0.709], ["O", "2e", 0.6891, 0.25, 0.5157], ["O", "4f", 0.0485, 0.5161, 0.2425], ["S", "2e", 0.5556, 0.25, 0.8475]], "relaxed_in": "r²SCAN", "starting_structure": "a calculated one from the Materials Project"}, "values": {"host_band_gap_eV": 6.41, "stable_charges": null, "transition_levels": [{"charges": "+1/0", "above_valence_band_eV": null, "below_conduction_band_eV": null}, {"charges": "0/-1", "above_valence_band_eV": null, "below_conduction_band_eV": null}, {"charges": "-1/-2", "above_valence_band_eV": null, "below_conduction_band_eV": null}]}, "ground_state": {"method": "r²SCAN", "program": "our DFT code", "energy_above_hull_meV_per_atom": 0, "magnetic_order": "none"}, "notes_on_the_results": {"notes": ["VASP then ran DD-RSH-CAM on seven of the defect's structures and on the perfect cell, with the atoms held. Those are the states that were stable in r²SCAN or might become so, with any other spin that lay lowest in PBEsol but that neither of the two could hold, and the hybrid hasn't tested any other charge. The valence-band top is the perfect cell's highest level, moved by r²SCAN's step from its k-point to the true top, and the gap of 6.4 eV is DD-RSH-CAM's by our DFT code. DD-RSH-CAM's share of exact exchange falls from 100% at short range to 34% at long range, which is the inverse of the crystal's electronic permittivity, and is half way between at 0.4 Å. Where a band edge is made of d levels whose shell isn't full, DD-RSH-CAM's gap can be far too wide: by 1 to 3 eV in the monoxides from MnO to NiO (Liu et al., 2020, J. Phys.: Condens. Matter 32, 015502). In our tests it is 0.7 eV too wide in TiO₂, whose shell is empty, and in LiCoO₂, whose cobalt has no moment, it is 6.5 eV where HSE06 gives 4.2.", "As the Fermi level rises through the gap, the defect's charge seems to go from +1 to 0, then −1, then −2. (+1/0) isn't settled, and came out 0.40 eV above the valence-band top and 6.01 eV below the conduction-band bottom. (0/−1) isn't settled, and came out 2.85 eV above the valence-band top and 3.57 eV below the conduction-band bottom. (−1/−2) isn't settled, and came out 4.05 eV above the valence-band top and 2.36 eV below the conduction-band bottom.", "Counting from the valence-band top, the study from r²SCAN's energies, in HSE06's gap of 4.3 eV, has (+1/0) at 0.66 eV; (0/−1) at 3.21 eV. That puts (+1/0) 3.68 eV and (0/−1) 1.13 eV below HSE06's conduction-band bottom.", "At a charge of +1, with one unpaired electron and 63% of the atoms' spin on one Mn, it has 3 O at 1.64 Å and 1 S at 2.10 Å, where V had 3 O at 1.69 Å and 1 S at 2.24 Å. At a charge of 0, with two unpaired electrons and 76% of the atoms' spin on one Mn, it has 3 O at 1.68 Å and 1 S at 2.16 Å, where V had 3 O at 1.69 Å and 1 S at 2.24 Å. At a charge of −1, with three unpaired electrons and 87% of the atoms' spin on one Mn, it has 3 O at 1.72 Å and 1 S at 2.41 Å, where V had 3 O at 1.69 Å and 1 S at 2.24 Å. At a charge of −2, with four unpaired electrons and 69% of the atoms' spin on one Mn, it has 3 O at 1.72 Å and 1 S at 2.39 Å, where V had 3 O at 1.69 Å and 1 S at 2.24 Å.", "At a charge of +1, DD-RSH-CAM leaves a force of 5.1 eV/Å, net of any in the perfect cell, on an atom, so that state might gain up to some tenths of an eV by relaxing.", "Where Mn has a partly filled d or f shell, its levels are less sure, since its structures and spins come from semilocal functionals, and a hybrid too can misplace such a shell. At a charge of +2 a state with two unpaired electrons lay lowest in PBEsol, but had some of its charge in a band. So the one that was kept, with no unpaired electrons, may be an excited state, and that charge more stable than it seems. At a charge of +1 the host's own atoms have taken moments in the hybrid, which the runs without spin lack. That can make it far too stable, so these levels and energies can't be trusted.", "These further numbers aren't settled. Another state at a charge of +2 isn't counted, since a carrier is held only weakly or loosely, and a distortion that wasn't calculated might trap it. If it is counted, then by DD-RSH-CAM's own states, at +2, +1, 0, −1 and −2, (+2/0) lies 0.48 eV above the valence-band top. The energy of so spread a hole depends on the cell. At its one k-point, the perfect crystal's highest filled level lies 0.07 eV below the valence-band top, and the hole gains up to 0.55 eV by exchange with itself."]}, "run_times": {"this_property": ["Our DFT code, r²SCAN DFPT permittivity and Born charges with their ground state (16 atoms, 36 k-points, further k-points of its own for the field's response): 12 s on 16 vCPUs (AMD EPYC).", "Our DFT code, RPA@r²SCAN dielectric matrix at one q-point with its ground state (16 atoms, 2 k-points, 1,380 empty bands, 150 eV screening cutoff): 55 s on 16 vCPUs (Intel Xeon).", "Our DFT code, DD-RSH-CAM single point (16 atoms, 18 k-points): 49 s on 16 vCPUs (Intel Xeon).", "Our DFT code, DD-RSH-CAM's screened stand-in single point with band energies (16 atoms, 18 k-points, bands at 3 k-points): 71 s on 16 vCPUs (AMD EPYC).", "Our DFT code, r²SCAN single point (16 atoms, 36 k-points): 10 s on 4 vCPUs (Intel Xeon).", "Our DFT code, HSE06 single point with band energies (16 atoms, 18 k-points, bands at 3 k-points): 74 s on 16 vCPUs (AMD EPYC).", "Our DFT code, r²SCAN single point with band energies (16 atoms, 75 k-points, bands at 4 k-points): 15 s on 4 vCPUs (Intel Xeon).", "Our DFT code, r²SCAN DFPT Γ-point phonons, permittivity and Born charges with their ground state (16 atoms, 36 k-points, further k-points of its own for the field's response): 24 s on 16 vCPUs (AMD EPYC).", "pydefect, finite-size charge corrections, 33 runs: 2 to 3 s each on 4 vCPUs, summing to 71 s.", "Its runs, timed or not, include those on the perfect crystal, and the semilocal search for the defect's structures."]}}